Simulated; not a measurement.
{"formula": "BaSrGa2Al2", "space_group": "P4mm", "property": "optical response and colour of a metal", "method": {"name": "r²SCAN", "program": "dft", "known_error": "In our tests on 21 metals, its reflectance near 633 nm missed the measured one by 4 percentage points in the median, but by 19 to 28 in copper, TiN and AuAl₂, and in an earlier test by 38 in VN."}, "notes": ["The spectrum is that of independent particles, without local fields or spin–orbit coupling. The free electrons' damping isn't calculated, but taken as 0.1 eV. The transitions between bands are smeared by 0.1 eV, and their lifetimes, which would smooth peaks and dips, are left out.", "A reflectance is a flat surface's at normal incidence, and the colour is that of its mirror reflection in daylight. They and ε are means over polarisations. The film is free-standing and has that mean ε, and the sunlight is AM1.5G. The sphere is far smaller than the wavelength, and a value for a range is a mean over photon energy. The dip is the lowest clear local minimum from 390 to 750 nm, and its place is only rough.", "The lowest plasmon is taken as the first energy at which ε₁ rises through zero with an ε₂ under 2, or under 5 if that zero is sharp. The strongest peak of energy loss can lie far higher. Over 8 eV ε₁ often grazes zero, so the plasmon can be many eV wide, and another zero could have counted. Its energy hasn't been tested against measurement."], "values": {"unscreened_plasma_energy_of_free_electrons_eV": 2.6, "least_unscreened_plasma_energy_over_polarisations_eV": 0.93, "polarisation_of_plasmon_and_onset": "across c", "lowest_plasmon_eV": 11.33, "interband_onset_eV": null, "reflectance_percent": {"450 nm": 54, "550 nm": 59, "633 nm": 57, "650 nm": 57}, "permittivity_at_633_nm": {"ε1": 7.7, "ε2": 31}, "dip_in_reflectance": {"wavelength_nm": 430, "reflectance_percent": 53}, "interband_ε2": {"0.5 eV": 14, "0.75 eV": 12, "1 eV": 16, "1.25 eV": 21, "1.5 eV": 22, "2 eV": 31, "3 eV": 16, "5 eV": 4.7}, "colour_CIELAB": {"L*": 81, "a*": -3, "b*": 4, "C*": 5}, "sunlight_absorbed_by_an_opaque_piece_percent": 46, "daylight_through_a_10_nm_film_percent": 16, "width_of_hyperbolic_range_eV": 0.24, "absorption_of_a_small_sphere_in_water_um2_per_um3": {"400 to 700 nm": 12, "700 to 1350 nm": 3.7}, "mean_interband_ε2_from_800_to_2500_nm": 17}, "structure": {"cell": {"a": 4.441, "c": 8.056}, "sites": [["Ba", "1a", 0, 0, 0], ["Sr", "1b", 0.5, 0.5, 0.3573], ["Ga", "1a", 0, 0, 0.4708], ["Ga", "1b", 0.5, 0.5, 0.8613], ["Al", "2c", 0.5, 0, 0.6677]], "relaxed_in": "r²SCAN", "starting_structure": "a calculated one from the Open Quantum Materials Database"}, "ground_state": {"method": "r²SCAN", "program": "dft", "energy_above_hull_meV_per_atom": 13, "magnetic_order": "none"}, "notes_on_the_results": {"notes": ["The free electrons' plasma energy is 2.60 eV (3.1 across c and 0.9 along c). The plasmon is given for light polarised across c, where the crystal conducts best. That polarisation's ε₁ first rises through zero at 0.74 eV, but with an ε₂ of 18 that is too damped to count as a plasmon. The lowest zero that is sharp, or has little loss, is the plasmon at 11.33 eV.", "Up to 8 eV, the mean ε₂ of the transitions between bands has a local peak of 31 at 2.0 eV. For light polarised across c, the ε₂ of the transitions between bands is already over 1 at 0.3 eV, the lowest energy that is looked at, so no onset is given. A clear window, in which it stays under 1 just above the plasmon, is looked for only where the plasmon lies under 5 eV.", "At 633 nm, depending on the polarisation, it reflects 59% across c and 55% along c, a contrast of 4 points.", "The absorption of a small sphere of it in water has no strong, clear peak between 0.5 and 5 eV, but rises to 108 μm² per μm³ by 5 eV. The sphere's plasmon needs ε₁ near −3.5 and a small ε₂.", "From 0.3 eV, the lowest energy that is looked at, to 0.54 eV the crystal is hyperbolic: ε₁ is negative for one polarisation and positive for another, and in both larger in size than ε₂. The loss matters least at 0.40 eV, where ε is −64 + 43i across c and 21 + 4.6i along c. Its upper end is set by the negative ε₁, and just beyond it ε is −22 + 23i across c."]}, "run_times": {"this_property": ["r²SCAN single point with independent-particle optics (6 atoms, 384 k-points, 192-point k-mesh for the optics, 82 bands, k·p interpolation between the k-points): 63 s on 4 vCPUs (AMD EPYC)."]}}